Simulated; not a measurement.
{"formula": "NdCrOS2", "space_group": "C2/m", "property": "magnetic ground state among collinear orders", "method": {"name": "r²SCAN", "program": "our DFT code", "known_error": "On insulators without a U in our tests, it told rightly whether a magnet has a net moment or is an antiferromagnet in 124 of 135, missed measured ordered moments by 0.4 μB on average, and gave an order to 9 of 22 that really have none. Its competing phases and elements may have used one too. Put on one zero, their energies agreed within 0.13 meV per atom in nine of ten, but about one magnetic run in fifty ended in another state."}, "notes": ["The moments are spins alone, and a site's is that within a sphere whose radius is about 0.4 of its atom's shortest bond.", "A label such as Cr1 counts that element's sites, in the structure's order.", "Nd is calculated as trivalent, with its 4f electrons held in the core, so their moment and levels are left out. Its PAW file is pslibrary's, regenerated with an added f projector that was set by agreement with VASP."], "caution": "Some of these results are doubtful; see the notes after them.", "structure": {"cell": {"a": 11.519, "b": 3.694, "c": 7.926, "beta": 89.95}, "sites": [["Nd", "4i", 0.2345, 0, 0.707], ["Cr", "2a", 0, 0, 0], ["Cr", "2d", 0, 0.5, 0.5], ["O", "4i", 0.335, 0, 0.4401], ["S", "4i", 0.0438, 0, 0.3018], ["S", "4i", 0.3645, 0, 0.0296]], "relaxed_in": "r²SCAN", "starting_structure": "a measured one from the Crystallography Open Database"}, "values": {"magnetic_order_without_4f_moments": "ferromagnetic", "kind_of_order_is_decided_in_this_method": false, "net_moment_without_4f_moments_μB_per_formula_unit": 3.0, "magnetisation_without_4f_moments_T": 0.41, "site_moments_without_4f_moments_μB": {"Cr1": 2.77, "Cr2": 2.42, "O": 0.03, "S1": -0.06, "S2": -0.05}, "list_of_orders": [{"order": "parallel spins", "energy_meV_per_magnetic_atom": 0}, {"order": "spins opposed in none of the Cr1–Cr1 pairs at 3.69 Å, none of the Cr1–Cr2 pairs at 4.37 Å and all of the Cr1–Cr1 pairs at 6.05 Å", "energy_meV_per_magnetic_atom": 0.2}, {"order": "spins opposed in none of the Cr1–Cr1 pairs at 3.69 Å, half of the Cr1–Cr2 pairs at 4.37 Å and all of the Cr1–Cr1 pairs at 6.05 Å", "energy_meV_per_magnetic_atom": 8.2}, {"order": "spins opposed in all of the Cr1–Cr1 pairs at 3.69 Å, half of the Cr1–Cr2 pairs at 4.37 Å and half of the Cr1–Cr1 pairs at 6.05 Å", "energy_meV_per_magnetic_atom": 31}]}, "ground_state": {"method": "r²SCAN", "program": "our DFT code", "energy_above_hull_meV_per_atom": 0}, "notes_on_the_results": {"notes": ["By their coarse meshes of k-points, the list's energies can be several meV off.", "The magnetic order is undecided, since the lowest states are too close to rank with confidence. One of them has opposed spins and no net moment, and the values are for another.", "This is the lowest state found from 11 collinear starts. The list's distances and energies, per Cr, are from rougher runs with fewer k-points, on the structure relaxed from parallel spins. With the full k-points, and relaxed only where that promised a gain, the best other state lies 0.1 meV per Cr higher. The gap depends on the order: in r²SCAN and on the same k-points, another state, with opposed spins and no net moment, has a gap that is 0.07 eV wider. The list leaves out further states, from +8.6 up.", "Without a U, the gap in r²SCAN of a compound with moments on an open d shell can be several times too narrow."]}}